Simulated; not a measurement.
{"formula": "NaPrTiO4", "space_group": "P4/nmm", "property": "electronic permittivity and Born charges", "method": {"name": "HSE06 perturbation theory, with the ions held, on the structure from r²SCAN", "program": "our DFT code", "known_error": "In our tests of HSE06 on 19 crystals without moments, the electronic permittivity was typically 2% from the measured one, and at worst 35% too low, but no tested crystal had 4f in the core."}, "notes": ["The indices and the reflectance, at normal incidence, hold well below the gap and above the vibrations, and the polarisability is by Clausius and Mossotti's relation. A single permittivity is a mean over directions, and the single index and the reflectance follow from the mean electronic permittivity. The principal indices are listed lowest first, and the birefringence is their spread.", "Tensors have x along a and y in the plane of a and b, and a Born tensor is that of the atom at its site's listed position, with a row for each direction of the field. An element's sites are numbered in the structure's order.", "The structure's stability wasn't tested in HSE06.", "The remaining notes are on the crystal's structure and ground state.", "Pr is calculated as trivalent, with its 4f electrons held in the core, so their moment and levels are left out. Its PAW file is pslibrary's, regenerated with an added f projector that was set by agreement with VASP.", "Pr's filled 4f level can really lie above the anions' bands, and narrow the gap greatly.", "The gap in r²SCAN is usually too narrow, unless a real 4f level lies inside it."], "structure": {"origin_choice": 2, "cell": {"a": 3.734, "c": 13.087}, "sites": [["Na", "2c", 0.25, 0.25, 0.0826], ["Pr", "2c", 0.25, 0.25, 0.3903], ["Ti", "2c", 0.25, 0.25, 0.7749], ["O", "2c", 0.25, 0.25, 0.5715], ["O", "2c", 0.25, 0.25, 0.9081], ["O", "4f", 0.75, 0.25, 0.262]], "relaxed_in": "r²SCAN", "starting_structure": "a calculated one from the Materials Project"}, "values": {"electronic_permittivity": 3.92, "refractive_index": 1.98, "principal_refractive_indices": [1.934, 2.003, 2.003], "birefringence": 0.069, "reflectance_below_the_gap": 0.108, "electronic_polarisability_Å3_per_formula_unit": 10.7, "electronic_permittivity_tensor": [[4.01, 0, 0], [0, 4.01, 0], [0, 0, 3.74]], "born_charges_e": [{"site": "Na", "mean": 1.23, "tensor": [[1.09, 0, 0], [0, 1.09, 0], [0, 0, 1.53]]}, {"site": "Pr", "mean": 3.61, "tensor": [[3.69, 0, 0], [0, 3.69, 0], [0, 0, 3.46]]}, {"site": "Ti", "mean": 4.86, "tensor": [[5.32, 0, 0], [0, 5.32, 0], [0, 0, 3.95]]}, {"site": "O1", "mean": -2.44, "tensor": [[-2.47, 0, 0], [0, -2.47, 0], [0, 0, -2.38]]}, {"site": "O2", "mean": -1.98, "tensor": [[-1.2, 0, 0], [0, -1.2, 0], [0, 0, -3.55]]}, {"site": "O3", "mean": -2.65, "tensor": [[-2.0, 0, 0], [0, -4.44, 0], [0, 0, -1.51]]}]}, "ground_state": {"method": "r²SCAN", "program": "our DFT code", "energy_above_hull_meV_per_atom": 0, "magnetic_order_without_4f_moments": "none"}, "notes_on_the_results": {"notes": ["The field's first k-mesh was too coarse, so HSE06's response is from a finer one."]}, "run_times": {"this_property": ["Our DFT code, HSE06 single point (14 atoms, 16 k-points): 21 s on 16 vCPUs (AMD EPYC).", "Our DFT code, HSE06 DFPT permittivity and Born charges with their ground state, 2 runs (14 atoms): 3.0 min (16 k-points) and 4.3 min (50 k-points) on 16 vCPUs (AMD EPYC).", "Together these used 2.0 vCPU-hours."]}}